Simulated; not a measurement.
{"formula": "BaSr2SnN", "space_group": "P4/mmm", "property": "relaxed structure and formation energy", "method": {"name": "r²SCAN+rVV10", "program": "dft"}, "notes": ["A learned potential took the relaxation's first steps, and DFT finished it. No distortion of lower symmetry was looked for, except any that an order of spins or orbitals brings, so the crystal may be unstable against one.", "The values with spin–orbit coupling rest on a further run, with no atom moved and the spins started along c. All the others leave it out.", "The hull is built from a list of measured and predicted phases of these elements, in the same method. Most of those were relaxed by a learned potential and then loosely by DFT, which in a few left the potential's cell as it was.", "The states at the Fermi level are averaged over about 0.1 eV.", "The formation energy is relative to bcc Ba, fcc Sr (ferromagnetic in r²SCAN+rVV10, unlike the real metal; the moments lower that metal by about 8 meV per Sr atom), grey Sn and N₂ molecules.", "Our list of phases has no other structure of this formula, so none was compared.", "r²SCAN+rVV10 can give a metal moments that are too large, or that the real one lacks, and can choose the wrong order."], "caution": "Some of these results are doubtful; see the notes after them.", "structure": {"cell": {"a": 5.284, "c": 5.324}, "sites": [["Ba", "1a", 0, 0, 0], ["Sr", "2e", 0, 0.5, 0.5], ["Sn", "1c", 0.5, 0.5, 0], ["N", "1b", 0, 0, 0.5]], "relaxed_in": "r²SCAN+rVV10", "before_relaxation": {"source": "a calculated one from the Alexandria database", "space_group": "P4/mmm", "cell": {"a": 5.313, "c": 5.471}, "sites": [["Ba", "1a", 0, 0, 0], ["Sr", "2e", 0, 0.5, 0.5], ["Sn", "1c", 0.5, 0.5, 0], ["N", "1b", 0, 0, 0.5]]}}, "values": {"formation_energy_eV_per_atom": -0.779, "energy_above_hull_meV_per_atom": 39, "cohesive_energy_eV_per_atom": 3.65, "band_gap_eV": 0.0, "states_at_fermi_level_per_eV_per_atom": 0.7, "unenhanced_sommerfeld_coefficient_mJ_per_K2_per_mol_of_atoms": 1.66, "density_g_per_cm3": 4.97, "volume_Å3_per_atom": 29.73, "magnetic_order": "ferromagnetic", "kind_of_order_is_decided_in_this_method": false, "net_moment_μB_per_formula_unit": 0.42, "formation_energy_with_spin_orbit_eV_per_atom": -0.782, "band_gap_with_spin_orbit_eV": 0.0, "states_at_fermi_level_with_spin_orbit_per_eV_per_atom": 0.73, "dimensions_of_bonding": 3, "is_polar": false, "nearest_neighbours_Å": {"Sr–N": 2.64, "Ba–N": 2.66, "Ba–Sn": 3.74}, "neighbours": {"Ba": "2 N at 2.66 Å (180° apart), 4 Sn at 3.74 Å and 8 Sr at 3.75 Å", "Sr": "2 N at 2.64 Å (180° apart), 4 Sr at 3.74 Å, 4 Ba at 3.75 Å and 4 Sn at 3.75 Å", "Sn": "4 Ba at 3.74 Å and 8 Sr at 3.75 Å [cuboctahedron]", "N": "4 Sr at 2.64 Å and 2 Ba at 2.66 Å [NSr₄Ba₂ octahedron]"}, "lowest_mixture_of_other_formulas": [{"formula": "Sr9Sn3N2", "space_group": "P-3m1", "share_of_atoms": 0.441, "formation_energy_eV_per_atom": -0.829, "structure_is_from": "Alexandria"}, {"formula": "Ba9Sn3N2", "space_group": "P-3m1", "share_of_atoms": 0.259, "formation_energy_eV_per_atom": -0.795, "structure_is_from": "Alexandria"}, {"formula": "Sr7Sn3N2", "space_group": "Pmna", "share_of_atoms": 0.2, "formation_energy_eV_per_atom": -0.853, "structure_is_from": "OQMD"}, {"formula": "BaN2", "space_group": "C2/c", "share_of_atoms": 0.1, "formation_energy_eV_per_atom": -0.758, "structure_is_from": "the Materials Project"}], "energy_above_that_mixture_meV_per_atom": 39}, "notes_on_the_results": {"notes": ["Another state ties with parallel spins, which are shown by convention.", "The magnetic order is undecided, since the lowest states are too close to rank with confidence."], "on_the_method": {"known_error": "On compounds with a large volume per atom in our tests, it missed measured formation enthalpies by 0.06 eV per atom and volumes by 1.7% on average. Its competing phases and elements may have used any of our builds. Put on one zero, their energies agreed within 0.13 meV per atom in nine of ten, but about one magnetic run in fifty ended in another state."}}, "run_times": {"relaxation_and_ground_state": ["The learned potential PET-MAD, first guess at the structure, which DFT may not use (5 atoms): 14 s on 4 vCPUs (AMD EPYC).", "r²SCAN+rVV10 single point, 9 runs: from 7 s (5 atoms, 250 k-points, light settings) to 31 s (5 atoms, 600 k-points, spin-polarised) on 4 vCPUs (AMD EPYC), summing to 2.4 min.", "r²SCAN+rVV10 single point, 4 runs (spin-polarised): from 6 s (10 atoms, 128 k-points, light settings) to 13 s (20 atoms, 64 k-points, light settings) on 16 vCPUs (AMD EPYC), summing to 35 s.", "r²SCAN+rVV10 relaxation, 2 runs (spin-polarised, 5 steps): 11 s (5 atoms, 250 k-points) and 20 s (10 atoms, 300 k-points) on 16 vCPUs (AMD EPYC).", "r²SCAN+rVV10 single point with band energies (5 atoms, 600 k-points, bands at 157 k-points, spin-polarised): 12 s on 16 vCPUs (AMD EPYC).", "r²SCAN+rVV10 single point with density of states, 2 runs (5 atoms, 128 k-points, 1,024-point k-mesh for the density of states, spin-polarised): 10 to 16 s each on 16 vCPUs (AMD EPYC).", "r²SCAN+rVV10+SOC single point with density of states (5 atoms, 128 k-points, 1,024-point k-mesh for the density of states): 19 s on 16 vCPUs (AMD EPYC).", "Together these used 43 vCPU-minutes."]}}